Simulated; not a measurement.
{"formula": "HfZrSbP", "space_group": "P-3m1", "property": "orbital make-up of the electronic states", "method": {"name": "r²SCAN, with Löwdin's projections of the states", "program": "our DFT code", "known_error": "In our tests on 61 crystals, our DFT code and VASP agreed within 0.05 eV on a centre and 1 point on a share nine times in ten, but another choice of orbitals often changes a share by 10 to 60% of itself, and typically moves a centre by 0.1 eV, or by 0.3 for an early metal's d and 0.7 for a metal's p."}, "notes": ["Our DFT code projects the states on free atoms' orbitals, made orthogonal by Löwdin's method, and our own script averages over energy, so counts and shares are approximate.", "A shell's centre is the mean energy of the middle 80% of its filled states, over all its element's atoms, and its marks are the means around their 10% and 90% points. Its count includes its share of the bonds, so a formally empty shell has one too.", "Energies are from the Fermi level, and states are counted down to −17 eV. A shell may have gaps between its marks, so its centre is a mean and needn't be a level. Weight in a distant band can pull a mark far out, and the centre too.", "Densities of states are of both spins, and are converged to about 5%, except beside narrow peaks and in dips. Those at the Fermi level are averaged over about 0.1 eV, so beside a steep edge they take in its tail.", "The rest of the states lies in shells that aren't named, such as most elements' outer s, or in no orbital, as between the atoms. Most metals' empty p shells aren't projected on, so their neighbours' counts and shares take in part of that weight.", "These states are calculated without spin–orbit coupling, which would split Hf 5d and Sb 5p."], "values": {"filled_shells": {"Hf 5d": {"electrons_per_atom": 3.2, "centre_eV": -3.07, "lower_mark_eV": null, "upper_mark_eV": -0.6}, "Zr 4d": {"electrons_per_atom": 3.2, "centre_eV": -2.78, "lower_mark_eV": null, "upper_mark_eV": -0.5}, "Sb 5s": {"electrons_per_atom": 1.5, "centre_eV": -9.82, "lower_mark_eV": -10.6, "upper_mark_eV": -7.7}, "Sb 5p": {"electrons_per_atom": 3.6, "centre_eV": -3.02, "lower_mark_eV": -5.1, "upper_mark_eV": -1.2}, "P 3p": {"electrons_per_atom": 3.7, "centre_eV": -4.29, "lower_mark_eV": -5.8, "upper_mark_eV": -2.9}}, "states_at_the_fermi_level_per_eV_per_atom": 0.23, "mean_states_per_eV_per_atom_in_ranges_from_the_fermi_level": {"−1.5 to 0 eV": 0.44, "−0.3 to 0 eV": 0.23, "0 to 0.3 eV": 0.22, "0 to 1.5 eV": 0.39}, "shares_at_the_fermi_level_percent": {"Hf 5d": 45, "Zr 4d": 42, "Sb 5p": 4, "P 3p": 2, "Sb 5s": 1, "the rest": 5}, "states_at_the_fermi_level_per_eV_per_atom_of_its_element": {"Hf 5d": 0.42, "Zr 4d": 0.39, "Sb 5s": 0.006, "Sb 5p": 0.037, "P 3p": 0.021}}, "structure": {"cell": {"a": 3.824, "c": 13.212}, "sites": [["Hf", "2d", "1/3", "2/3", 0.1015], ["Zr", "2d", "1/3", "2/3", 0.3962], ["Sb", "2d", "1/3", "2/3", 0.753], ["P", "1a", 0, 0, 0], ["P", "1b", 0, 0, 0.5]], "relaxed_in": "r²SCAN", "starting_structure": "a calculated one from the Open Quantum Materials Database"}, "ground_state": {"method": "r²SCAN", "program": "our DFT code", "energy_above_hull_meV_per_atom": 0, "magnetic_order": "none"}, "notes_on_the_results": {"notes": ["Part of Hf 5d lies far down, among the s bands, which pull its lower mark down to −8.4 eV, so that isn't given as a value.", "Part of Zr 4d lies far down, among the s bands, which pull its lower mark down to −7.3 eV, so that isn't given as a value.", "Within 1.5 eV of the Fermi level the density of states, per eV and atom and averaged over about 0.1 eV, is highest (0.67) at the upper end of that range. Within 1.5 eV of the Fermi level it is lowest (0.20) at −0.10 eV."]}, "run_times": {"this_property": ["Our DFT code, r²SCAN single point with density of states (8 atoms, 363 k-points, 2,000-point k-mesh for the density of states): 21 s on 16 vCPUs (Intel Xeon)."]}}